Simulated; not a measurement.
{"formula": "C22H34MnN6O12", "space_group": "P-1", "property": "electric field gradients and quadrupole couplings", "method": {"name": "r²SCAN+rVV10", "program": "dft", "known_error": "In our tests on 74 crystals, none a known magnet or with a U, 83 quadrupole couplings lay typically 10% from the measured ones, but small ones can be far off, and in four salts with nearly degenerate d orbitals Fe's Mössbauer splittings were mostly 1.6 to 3 times too large."}, "notes": ["The gradients are for atoms at rest. Vzz is the tensor's principal value of largest size. A coupling is the size of eQVzz/h, for the isotope's tabulated quadrupole moment Q (Stone, IAEA, INDC(NDS)-0833, 2021). A site's number counts its element's sites in the structure's order.", "The gradients are those of the magnetic state, whose order, uneven filling of the orbitals or slight distortion can give a site a gradient or an asymmetry that the structure's symmetry forbids. Where it makes a site's atoms differ, the largest is given. An NQR line leaves out the hyperfine field of that order, which would split it.", "Our tests had no ²H, and no ¹⁴N in a molecule. Where water or a CH₃, NH₃ or NH₄ group turns, a measured coupling is an average, and can be far smaller.", "The remaining notes are on the crystal's structure and ground state.", "Without a U, the gap in r²SCAN+rVV10 of a compound with moments on an open d shell can be several times too narrow.", "r²SCAN+rVV10 can choose the wrong magnetic order, or give one to a crystal that really has none."], "caution": "Some of these results are doubtful; see the notes after them.", "structure": {"cell": {"a": 6.996, "b": 8.745, "c": 11.54, "alpha": 96.37, "beta": 99.88, "gamma": 109.28}, "sites": [["N", "2i", 0.0788, 0.2668, 0.0516], ["N", "2i", 0.1215, 0.5047, 0.1592], ["N", "2i", 0.4707, 0.7024, 0.4511], ["H", "2i", 0.0503, 0.3545, 0.7897], ["H", "2i", 0.0425, 0.5353, 0.6403], ["H", "2i", 0.1101, 0.7173, 0.8226], ["H", "2i", 0.0643, 0.6745, 0.4243], ["H", "2i", 0.1886, 0.1838, 0.3786], ["H", "2i", 0.2224, 0.7417, 0.2516], ["H", "2i", 0.2694, 0.5102, 0.5101], ["H", "2i", 0.3108, 0.3625, 0.9518], ["H", "2i", 0.3189, 0.4616, 0.3678], ["H", "2i", 0.2916, 0.0094, 0.271], ["H", "2i", 0.3625, 0.6614, 0.0886], ["H", "2i", 0.3709, 0.0577, 0.9583], ["H", "2i", 0.4256, 0.5859, 0.7611], ["H", "2i", 0.4255, 0.1544, 0.0901], ["H", "2i", 0.464, 0.7642, 0.7326], ["H", "2i", 0.4889, 1.0046, 0.7235], ["H", "2i", 0.4873, 0.7943, 0.5187], ["Mn", "1a", 0, 0, 0], ["C", "2i", 0.0157, 0.3406, 0.1358], ["C", "2i", 0.0764, 0.0261, 0.6242], ["C", "2i", 0.0904, 0.578, 0.3673], ["C", "2i", 0.1073, 0.1018, 0.4323], ["C", "2i", 0.0938, 0.6268, 0.2451], ["C", "2i", 0.1449, 0.0442, 0.7571], ["C", "2i", 0.1863, 0.1288, 0.5549], ["C", "2i", 0.2311, 0.3892, 0.0193], ["C", "2i", 0.2586, 0.5376, 0.0851], ["C", "2i", 0.2879, 0.5536, 0.426], ["C", "2i", 0.3756, 0.2771, 0.6081], ["O", "2i", -0.0019, 0.9713, 0.1861], ["O", "2i", 0.331, 0.0673, 0.8018], ["O", "2i", 0.3356, 0.0505, 0.0368], ["O", "2i", 0.3791, 0.3758, 0.6945], ["O", "2i", 0.4103, 0.6904, 0.7867], ["O", "2i", 0.432, 0.0469, 0.3203]], "relaxed_in": "r²SCAN+rVV10", "starting_structure": "a measured one from the Crystallography Open Database"}, "values": {"sites": {"N1": {"Vzz_1e21_V_per_m2": -6.02, "asymmetry": 0.32, "isotope": "14N", "quadrupole_coupling_size_MHz": 2.98, "highest_NQR_line_MHz": 2.47}, "N2": {"Vzz_1e21_V_per_m2": -4.78, "asymmetry": 0.14, "isotope": "14N", "quadrupole_coupling_size_MHz": 2.36, "highest_NQR_line_MHz": 1.85}, "N3": {"Vzz_1e21_V_per_m2": -7.45, "asymmetry": 0.24, "isotope": "14N", "quadrupole_coupling_size_MHz": 3.68, "highest_NQR_line_MHz": 2.99}, "H1": {"Vzz_1e21_V_per_m2": 2.7, "asymmetry": 0.07, "isotope": "2H", "quadrupole_coupling_size_MHz": 0.187, "highest_NQR_line_MHz": 0.143}, "H2": {"Vzz_1e21_V_per_m2": 2.7, "asymmetry": 0.01, "isotope": "2H", "quadrupole_coupling_size_MHz": 0.187, "highest_NQR_line_MHz": 0.141}, "H3": {"Vzz_1e21_V_per_m2": 2.82, "asymmetry": 0.12, "isotope": "2H", "quadrupole_coupling_size_MHz": 0.195, "highest_NQR_line_MHz": 0.152}, "H4": {"Vzz_1e21_V_per_m2": 2.72, "asymmetry": 0.03, "isotope": "2H", "quadrupole_coupling_size_MHz": 0.188, "highest_NQR_line_MHz": 0.142}, "H5": {"Vzz_1e21_V_per_m2": 2.86, "asymmetry": 0.06, "isotope": "2H", "quadrupole_coupling_size_MHz": 0.198, "highest_NQR_line_MHz": 0.151}, "H6": {"Vzz_1e21_V_per_m2": 2.73, "asymmetry": 0.08, "isotope": "2H", "quadrupole_coupling_size_MHz": 0.188, "highest_NQR_line_MHz": 0.145}, "H7": {"Vzz_1e21_V_per_m2": 2.67, "asymmetry": 0.06, "isotope": "2H", "quadrupole_coupling_size_MHz": 0.184, "highest_NQR_line_MHz": 0.141}, "H8": {"Vzz_1e21_V_per_m2": 2.95, "asymmetry": 0.08, "isotope": "2H", "quadrupole_coupling_size_MHz": 0.204, "highest_NQR_line_MHz": 0.157}, "H9": {"Vzz_1e21_V_per_m2": 2.7, "asymmetry": 0.06, "isotope": "2H", "quadrupole_coupling_size_MHz": 0.187, "highest_NQR_line_MHz": 0.143}, "H10": {"Vzz_1e21_V_per_m2": 3.71, "asymmetry": 0.11, "isotope": "2H", "quadrupole_coupling_size_MHz": 0.256, "highest_NQR_line_MHz": 0.199}, "H11": {"Vzz_1e21_V_per_m2": 2.93, "asymmetry": 0.11, "isotope": "2H", "quadrupole_coupling_size_MHz": 0.202, "highest_NQR_line_MHz": 0.158}, "H12": {"Vzz_1e21_V_per_m2": 3.36, "asymmetry": 0.14, "isotope": "2H", "quadrupole_coupling_size_MHz": 0.232, "highest_NQR_line_MHz": 0.182}, "H13": {"Vzz_1e21_V_per_m2": 3.74, "asymmetry": 0.12, "isotope": "2H", "quadrupole_coupling_size_MHz": 0.259, "highest_NQR_line_MHz": 0.201}, "H14": {"Vzz_1e21_V_per_m2": 3.31, "asymmetry": 0.13, "isotope": "2H", "quadrupole_coupling_size_MHz": 0.229, "highest_NQR_line_MHz": 0.179}, "H15": {"Vzz_1e21_V_per_m2": 3.5, "asymmetry": 0.12, "isotope": "2H", "quadrupole_coupling_size_MHz": 0.242, "highest_NQR_line_MHz": 0.189}, "H16": {"Vzz_1e21_V_per_m2": 3.12, "asymmetry": 0.13, "isotope": "2H", "quadrupole_coupling_size_MHz": 0.216, "highest_NQR_line_MHz": 0.169}, "H17": {"Vzz_1e21_V_per_m2": 3.2, "asymmetry": 0.2, "isotope": "2H", "quadrupole_coupling_size_MHz": 0.221, "highest_NQR_line_MHz": 0.177}, "Mn": {"Vzz_1e21_V_per_m2": -3.97, "asymmetry": 0.5, "Vzz_axis": "towards a neighbouring N", "isotope": "55Mn", "quadrupole_coupling_size_MHz": 31.7, "highest_NQR_line_MHz": 9.09}, "C1": {"Vzz_1e21_V_per_m2": -1.98, "asymmetry": 0.23}, "C2": {"Vzz_1e21_V_per_m2": 2.72, "asymmetry": 0.2}, "C3": {"Vzz_1e21_V_per_m2": 0.66, "asymmetry": 0.93}, "C4": {"Vzz_1e21_V_per_m2": 2.97, "asymmetry": 0.04}, "C5": {"Vzz_1e21_V_per_m2": 3.57, "asymmetry": 0.27}, "C6": {"Vzz_1e21_V_per_m2": 3.54, "asymmetry": 0.24}, "C7": {"Vzz_1e21_V_per_m2": 2.41, "asymmetry": 0.35}, "C8": {"Vzz_1e21_V_per_m2": -1.77, "asymmetry": 0.1}, "C9": {"Vzz_1e21_V_per_m2": -2.4, "asymmetry": 0.54}, "C10": {"Vzz_1e21_V_per_m2": 3.01, "asymmetry": 0.28}, "C11": {"Vzz_1e21_V_per_m2": 3.26, "asymmetry": 0.38}, "O1": {"Vzz_1e21_V_per_m2": -11.5, "asymmetry": 0.77, "isotope": "17O", "quadrupole_coupling_size_MHz": 7.15, "highest_NQR_line_MHz": 1.96}, "O2": {"Vzz_1e21_V_per_m2": -12.0, "asymmetry": 0.6, "isotope": "17O", "quadrupole_coupling_size_MHz": 7.45, "highest_NQR_line_MHz": 2.11}, "O3": {"Vzz_1e21_V_per_m2": -13.0, "asymmetry": 0.77, "isotope": "17O", "quadrupole_coupling_size_MHz": 8.03, "highest_NQR_line_MHz": 2.21}, "O4": {"Vzz_1e21_V_per_m2": -14.1, "asymmetry": 0.41, "isotope": "17O", "quadrupole_coupling_size_MHz": 8.75, "highest_NQR_line_MHz": 2.55}, "O5": {"Vzz_1e21_V_per_m2": -13.1, "asymmetry": 0.86, "isotope": "17O", "quadrupole_coupling_size_MHz": 8.13, "highest_NQR_line_MHz": 2.2}, "O6": {"Vzz_1e21_V_per_m2": -13.1, "asymmetry": 0.86, "isotope": "17O", "quadrupole_coupling_size_MHz": 8.12, "highest_NQR_line_MHz": 2.2}}}, "ground_state": {"method": "r²SCAN+rVV10", "program": "dft", "energy_above_hull_meV_per_atom": 138, "magnetic_order": "ferromagnetic", "kind_of_order_is_decided_in_this_method": false}, "notes_on_the_results": {"notes": ["By Löwdin's projections, Mn's d orbitals hold 5.21 electrons, and dxy + dx²−y² − (dxz + dyz)/2 − dz² is −0.02, with z along the axis of Vzz. These counts move charge from anions to cations, so they compare only between sites with like neighbours, and to about 0.03 electron. A positive imbalance makes Vzz more positive, but uneven p orbitals, which aren't counted, often outweigh it.", "Where the asymmetry is near 1, Vzz's sign and axis say little.", "The remaining notes are on the crystal's structure and ground state.", "Its volume ends 7% smaller than in the measured structure from which it began. The calculation leaves out thermal and zero-point expansion.", "The magnetic order is undecided, since the lowest states are too close to rank with confidence.", "The gap depends on the order: in r²SCAN+rVV10 and on the same k-points, another state, with opposed spins and no net moment, has a gap that is 0.06 eV wider."]}, "run_times": {"this_property": ["r²SCAN+rVV10 single point with electric field gradients (75 atoms, 72 k-points, spin-polarised): 2.0 min on 16 vCPUs (AMD EPYC).", "r²SCAN+rVV10 single point (75 atoms, 72 k-points, spin-polarised): 2.4 min on 16 vCPUs (AMD EPYC).", "Together these used 71 vCPU-minutes."]}}